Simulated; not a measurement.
{"material": "amorphous Al₃₄Ta₃₄Hf₃₂ oxide", "family": "amorphous high-κ oxides", "design": {"base": "Al", "second": "Ta", "second_percent": 34, "third": "Hf", "third_percent": 32, "fourth": null, "fourth_percent": 0, "nitrogen": 0}, "nominal_atomic_percent": {"Al": 11.33, "Hf": 10.67, "O": 66.67, "Ta": 11.33}, "method": "One cell of this glass, which learned potentials quenched from the melt and DFT then relaxed. One cell's values scatter about the glass's. Springs kept the hot anions from pairing. So fast a quench leaves more disorder than a real glass has, and the composition may really crystallise or unmix. VASP then calculated the cells in r²SCAN+rVV10 at one k-point, without spin. A cell counts as relaxed if no force is over 0.15 eV/Å. A learned potential proposes how the ions follow a strain or a field, and directions in which it slides are pinned. That can leave one cell's modulus a fifth too high. The moduli are Voigt's averages, an upper bound. Neighbours are counted within 1.32 times the cation's usual distance to its three nearest anions, and their means are over the cations. The mean bond length averages each kind of bond's median. The formation energy is from the elements' crystals and molecules, whose runs had their own cutoff and k-meshes, with no correction. The electrons' responses are plain r²SCAN's. The spectrum is of independent electrons on a finer mesh, with the empty bands raised by HSE06's shift. Tauc's line is fitted where α is 30,000 to 200,000 per cm, and no gap is given where it ends well below the cells' lowest transitions. The index is at 633 nm, from ε∞ in a finite field, with that spectrum's dispersion.", "check_against_measurements": {"summary": "Against measurements on dense films and bulk glasses of oxides and oxynitrides, this method's mean error, and its root-mean-square error in a change, were: density 1% low and 5% (45 cases); Young's modulus 18% low and 21% (29 cases); index 1% high and 3% (34 cases); dielectric constant κ 3% low and 37% (76 cases); Tauc gap 13% low and 23% (31 cases, and 1 with no value). Over amorphous materials of all sorts, they were 1% high and 2% for 50 bond lengths, and 1% high and 13% for 53 coordination numbers. No formation energy or thermal conductivity was compared.", "properties": {"density": {"bar": "met", "least_change_taken_as_resolved": "12%"}, "Young's modulus": {"bar": "missed, with an error in a change of 21% (23% among films), against a bar of 11% and 64% for predicting no change", "least_change_taken_as_resolved": "26%"}, "refractive index": {"bar": "missed, with an error in a change of 4.1% among films, against a bar of 3.5% and 19% for predicting no change", "least_change_taken_as_resolved": "7%"}, "dielectric constant κ": {"bar": "missed, with an error in a change of 37% (45% among films), against a bar of 15% and 90% for predicting no change", "least_change_taken_as_resolved": "57%"}, "Tauc gap": {"bar": "missed, with an error in a change of 23%, against a bar of 9% and 39% for predicting no change", "least_change_taken_as_resolved": "26%"}, "mean bond length": {"bar": "missed, with an error in a change of 2.7% among films, against a bar of 2% and 22% for predicting no change", "least_change_taken_as_resolved": "4%"}, "mean coordination number": {"bar": "missed, with an error in a change of 13% (15% among films), against a bar of 10% and 69% for predicting no change", "least_change_taken_as_resolved": "17%"}}}, "atoms_in_the_cell": {"Al": 11, "Hf": 11, "O": 66, "Ta": 11}, "density_g_per_cm3": 6.812, "youngs_modulus_gpa": 101.94, "mean_coordination": 5.364, "mean_bond_length_angstrom": 1.964, "formation_energy_ev_per_atom": -3.285, "bulk_modulus_gpa": 87.209, "shear_modulus_gpa": 39.052, "failures": [], "structure_from_the_learned_potential": {"cubic_cell_side_angstrom": 10.929, "positions_angstrom": {"Al": [[5.475, 4.304, 0.624], [3.157, 1.199, 10.77], [5.981, 8.259, 3.434], [1.526, 2.779, 4.507], [3.56, 0.142, 5.405], [4.343, 1.29, 2.718], [1.084, 8.777, 5.656], [6.869, 10.857, 4.969], [7.62, 9.158, 7.295], [6.142, 7.567, 0.31], [10.531, 9.527, 3.232]], "Hf": [[4.129, 3.261, 5.658], [2.956, 8.818, 3.314], [7.04, 3.183, 3.73], [6.654, 5.711, 6.551], [1.478, 9.772, 0.4], [3.289, 6.265, 5.032], [10.006, 0.561, 5.734], [8.714, 3.826, 0.831], [3.404, 4.719, 8.696], [1.694, 1.564, 8.179], [7.641, 0.138, 2.069]], "O": [[4.577, 8.055, 4.489], [8.859, 9.087, 8.53], [10.755, 3.218, 0.928], [2.668, 4.362, 4.751], [0.482, 0.516, 7.035], [2.303, 2.861, 10.202], [1.304, 5.14, 8.736], [10.586, 9.564, 4.987], [4.665, 0.66, 9.809], [9.562, 8.213, 2.672], [2.456, 9.758, 5.31], [6.948, 9.714, 3.643], [3.093, 6.335, 9.944], [8.155, 10.428, 6.108], [5.697, 0.726, 1.707], [7.236, 10.217, 0.313], [1.855, 0.407, 9.814], [5.275, 6.096, 0.595], [6.815, 1.673, 8.828], [7.186, 7.569, 6.712], [9.922, 5.82, 4.411], [4.726, 3.667, 9.927], [8.975, 5.613, 1.615], [0.19, 1.371, 4.205], [5.548, 8.577, 1.717], [2.646, 8.158, 1.2], [5.263, 8.637, 10.145], [7.063, 6.888, 3.565], [0.039, 2.775, 8.423], [1.757, 7.549, 4.55], [10.579, 6.858, 9.282], [5.037, 2.563, 3.893], [9.774, 5.144, 6.916], [5.362, 0.249, 5.804], [8.662, 1.797, 1.373], [7.65, 4.497, 7.857], [3.436, 6.538, 2.931], [7.03, 3.959, 10.55], [3.737, 4.364, 1.301], [1.286, 2.978, 2.796], [0.679, 0.713, 1.235], [10.417, 9.191, 0.144], [1.799, 8.634, 9.664], [3.88, 10.739, 3.566], [2.841, 1.76, 5.076], [9.174, 3.357, 3.389], [0.445, 3.542, 5.601], [7.824, 7.427, 10.785], [2.917, 6.395, 7.192], [3.472, 0.574, 7.376], [9.02, 2.317, 5.952], [7.562, 4.533, 5.126], [2.885, 3.208, 7.444], [5.275, 5.129, 7.991], [3.271, 1.969, 1.459], [9.408, 4.528, 10.035], [3.449, 10.486, 0.747], [5.49, 2.61, 7.06], [5.015, 5.172, 5.418], [6.664, 3.901, 1.968], [1.185, 9.535, 2.561], [0.789, 8.082, 7.183], [1.535, 5.392, 1.013], [6.233, 10.019, 7.969], [7.381, 1.236, 3.912], [9.558, 10.909, 2.802]], "Ta": [[8.859, 6.605, 3.139], [10.456, 4.521, 8.553], [1.919, 3.533, 1.056], [3.227, 6.346, 1.037], [5.313, 10.209, 0.174], [6.388, 3.516, 8.782], [1.574, 7.179, 8.579], [10.54, 1.729, 2.294], [9.64, 4.027, 5.327], [9.369, 8.127, 9.995], [5.375, 0.702, 7.862]]}}, "structure_relaxed_by_dft": {"cubic_cell_side_angstrom": 10.896, "positions_angstrom": {"Al": [[5.468, 4.254, 0.638], [3.132, 1.195, 10.735], [5.949, 8.22, 3.424], [1.532, 2.781, 4.509], [3.538, 0.136, 5.396], [4.341, 1.287, 2.712], [1.069, 8.738, 5.632], [6.834, 10.814, 4.926], [7.603, 9.135, 7.278], [6.122, 7.532, 0.303], [10.487, 9.505, 3.224]], "Hf": [[4.132, 3.256, 5.639], [2.942, 8.79, 3.291], [7.049, 3.181, 3.758], [6.672, 5.677, 6.571], [1.457, 9.749, 0.396], [3.307, 6.258, 5.014], [9.945, 0.569, 5.688], [8.696, 3.816, 0.877], [3.395, 4.699, 8.674], [1.654, 1.59, 8.162], [7.637, 0.135, 2.042]], "O": [[4.56, 8.03, 4.499], [8.851, 9.073, 8.5], [10.736, 3.223, 0.913], [2.679, 4.351, 4.727], [0.427, 0.556, 7.018], [2.309, 2.853, 10.147], [1.285, 5.12, 8.688], [10.545, 9.534, 4.974], [4.628, 0.659, 9.769], [9.474, 8.236, 2.645], [2.429, 9.73, 5.287], [6.923, 9.674, 3.606], [3.086, 6.32, 9.906], [8.106, 10.402, 6.084], [5.685, 0.716, 1.683], [7.22, 10.137, 0.309], [1.825, 0.405, 9.781], [5.279, 6.046, 0.571], [6.813, 1.602, 8.784], [7.19, 7.539, 6.702], [9.944, 5.799, 4.334], [4.726, 3.65, 9.907], [8.932, 5.649, 1.578], [0.211, 1.398, 4.209], [5.497, 8.517, 1.71], [2.625, 8.131, 1.188], [5.221, 8.588, 10.111], [7.02, 6.844, 3.561], [10.895, 2.811, 8.419], [1.759, 7.516, 4.533], [10.531, 6.817, 9.257], [5.044, 2.548, 3.882], [9.733, 5.198, 6.863], [5.336, 0.23, 5.78], [8.661, 1.768, 1.346], [7.68, 4.454, 7.888], [3.451, 6.536, 2.917], [7.026, 3.848, 10.553], [3.732, 4.343, 1.311], [1.269, 3.007, 2.802], [0.702, 0.724, 1.243], [10.363, 9.196, 0.172], [1.761, 8.606, 9.631], [3.881, 10.697, 3.552], [2.846, 1.756, 5.047], [9.149, 3.361, 3.319], [0.481, 3.549, 5.635], [7.793, 7.395, 10.725], [2.935, 6.361, 7.175], [3.431, 0.575, 7.345], [8.969, 2.342, 5.854], [7.582, 4.553, 5.128], [2.872, 3.205, 7.414], [5.285, 5.065, 7.973], [3.253, 1.963, 1.459], [9.364, 4.558, 10.058], [3.424, 10.458, 0.747], [5.478, 2.582, 7.05], [5.028, 5.15, 5.419], [6.65, 3.892, 1.994], [1.17, 9.504, 2.552], [0.764, 8.035, 7.149], [1.549, 5.391, 0.999], [6.19, 9.942, 7.957], [7.359, 1.226, 3.886], [9.53, 0.017, 2.863]], "Ta": [[8.819, 6.606, 3.119], [10.366, 4.56, 8.543], [1.902, 3.524, 1.052], [3.252, 6.334, 1.021], [5.287, 10.172, 0.16], [6.39, 3.455, 8.779], [1.571, 7.143, 8.54], [10.523, 1.737, 2.309], [9.656, 4.066, 5.305], [9.342, 8.116, 9.975], [5.344, 0.669, 7.825]]}}, "run_times": ["melt and quench on the learned potential PET-MAD-S 1.6 (with VASP's single points, to correct its pressure), 6 runs (96 to 99 atoms): 3,864 to 7,675 s each on 4 vCPUs (AMD EPYC, Intel Xeon).", "r²SCAN+rVV10 relaxation in VASP, 6 runs (96 to 99 atoms): 303 to 774 s each on 16 vCPUs (AMD EPYC, Intel Xeon).", "r²SCAN response to a field in VASP, 4 runs (96 to 99 atoms): 1,007 to 1,862 s each on 16 vCPUs (AMD EPYC, Intel Xeon).", "r²SCAN+rVV10 force constants in VASP, 4 runs (96 to 99 atoms): 575 to 739 s each on 16 vCPUs (AMD EPYC, Intel Xeon).", "r²SCAN+rVV10 elastic constants in VASP, 6 runs (96 to 99 atoms): 610 to 1,495 s each on 16 vCPUs (AMD EPYC, Intel Xeon).", "HSE06 levels in VASP, 4 runs (96 to 99 atoms): 121 to 623 s each on 16 vCPUs (AMD EPYC, Intel Xeon).", "r²SCAN optical spectrum in VASP, 4 runs (96 to 99 atoms): 718 to 1,012 s each on 16 vCPUs (AMD EPYC)."]}